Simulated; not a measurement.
{"material": "amorphous Hf₀.₅Si₀.₅O₁.₄₅N₀.₃₆ on 4H-SiC", "family": "amorphous insulators on GaN and silicon carbide", "design": {"channel": "4H-SiC", "host": "Si", "guest": "Hf", "share": 0.5, "nitrogen": 0.2}, "what": "one periodic stack of amorphous Hf₀.₅Si₀.₅O₁.₄₅N₀.₃₆ and 4H-SiC(0001), with two interfaces", "formula": "Hf19C120H24N16O64Si139", "method": "Quenched from the melt with the learned potential PET-MAD, and partly relaxed in r²SCAN with the channel's inner planes held. The barriers use this stack's line-up, HSE06 edges for the channel, and dielectric-dependent PBE0 edges for the vibrating glass. The channel is two mirrored halves, whose backs are capped with hydrogen and face each other across a gap.", "check_against_measurements": {"summary": "Barriers for holes were compared with 18 photoemission values from three groups, mostly of simple oxides on GaN. A change of insulator within one group's values was 0.63 eV off, against 1.03 eV for predicting no change, but among the metal oxides alone it was hardly better than predicting no change. Barriers for electrons failed the same check (1.6 eV off, no better than no change), and oxynitrides, the interface's own dipole and the other properties are unchecked.", "properties": {"barrier for holes": {"bar": "missed, with an error in a change of 0.63 eV, where 0.5 was allowed and predicting no change gives 1.03", "least_change_taken_as_resolved": "0.65 eV"}}, "failed": {"barrier for electrons": "an error in a change of 1.63 eV, against a bar of 0.50 and 1.60 for predicting no change"}}, "known_limit": "Against 12 measured cases on GaN and SiC, ten of this method's conduction edges were within about 0.8 eV, as often high as low. MgO's was about 3 eV too low, and that of an oxide of Al and Ti 1.5 eV too high. So a change in the barrier for electrons between insulators was no better than predicting none.", "caveats": ["By our own rule, a cell is partly crystallised if its cations' strongest Bragg peak is over half a perfect crystal's. Glassy ones have 0.15 to 0.4 of it, and some lie between.", "The hybrid's gaps of these glasses can miss those of real films by about 2 eV either way. Silica's is 9.9 eV against a measured 8.9 (Afanas'ev and Stesmans, 2000), and MgO's barriers on GaN are 2.3 eV for holes and 0.1 for electrons, against a measured 1.2 and 2.8 (Supardan and colleagues, 2019)."], "against_photoemission": "This very pair wasn't compared. In the check's Al₂Hf₂O₇ on 4H-SiC, the insulator's conduction edge over the channel's valence edge is 0.24 eV below one group's measured value, and the barrier for holes is 1.01 eV above one group's measured value. In the check's HfO₂ on 4H-SiC, the insulator's conduction edge over the channel's valence edge is 0.23 eV above one group's measured value, and the barrier for holes is 0.57 eV above one group's measured value. In the check's SiO₂ on 4H-SiC, the insulator's conduction edge over the channel's valence edge is 0.13 eV above one group's measured value, and the barrier for holes is 0.88 eV above one group's measured value. Nitrogen moves the valence edge, and this design may miss by another amount.", "quench_ps": 13.8, "partly_crystallised": false, "strongest_bragg_peak_of_the_cations": 0.235, "barriers_ev": {"electrons": 1.698, "holes": 0.968}, "r2scan_gap_at_one_k_point_ev": 1.198, "largest_force_left_ev_angstrom": 0.146, "structure_from_learned_potential": {"lattice_angstrom": [[9.228, 5.328, 0.0], [-9.228, 5.328, 0.0], [0.0, 0.0, 45.75]], "sites_fractional": [["Si", 0.0015, 0.5009, 0.5972], ["Si", 0.1672, 0.8329, 0.5976], ["Si", 0.9962, 0.0025, 0.6055], ["Si", 0.1702, 0.3383, 0.599], ["Si", 0.3377, 0.6721, 0.5983], ["Si", 0.3349, 0.169, 0.5914], ["Si", 0.5014, 0.4994, 0.5961], ["Si", 0.6682, 0.8339, 0.598], ["Si", 0.5047, 0.004, 0.5976], ["Si", 0.6704, 0.3384, 0.6034], ["Si", 0.8406, 0.6674, 0.6002], ["Si", 0.8317, 0.1679, 0.5991], ["C", 0.1701, 0.6688, 0.5843], ["C", 0.3335, 0.0004, 0.5851], ["C", 0.1652, 0.1667, 0.5874], ["C", 0.3346, 0.5035, 0.5846], ["C", 0.5022, 0.8361, 0.5841], ["C", 0.5029, 0.3331, 0.5848], ["C", 0.6721, 0.6667, 0.5854], ["C", 0.8365, 0.0023, 0.586], ["C", 0.6679, 0.1724, 0.5857], ["C", 0.8342, 0.5006, 0.5853], ["C", 0.0023, 0.8391, 0.5871], ["C", 0.0019, 0.3338, 0.5856], ["Si", 0.1671, 0.6669, 0.5434], ["Si", 0.3331, 0.9994, 0.543], ["Si", 0.1648, 0.1658, 0.5441], ["Si", 0.3331, 0.501, 0.5436], ["Si", 0.5007, 0.8338, 0.5435], ["Si", 0.5017, 0.3335, 0.5432], ["Si", 0.6686, 0.6671, 0.544], ["Si", 0.8343, 0.0002, 0.5447], ["Si", 0.6676, 0.1683, 0.5444], ["Si", 0.8328, 0.4997, 0.5443], ["Si", 0.9994, 0.8345, 0.5449], ["Si", 0.0, 0.3333, 0.5441], ["C", 0.1667, 0.5, 0.5303], ["C", 0.3333, 0.8333, 0.5303], ["C", 0.1667, 1.0, 0.5303], ["C", 0.3333, 0.3333, 0.5303], ["C", 0.5, 0.6667, 0.5303], ["C", 0.5, 0.1667, 0.5303], ["C", 0.6667, 0.5, 0.5303], ["C", 0.8333, 0.8333, 0.5303], ["C", 0.6667, 1.0, 0.5303], ["C", 0.8333, 0.3333, 0.5303], ["C", 0.0, 0.6667, 0.5303], ["C", 0.0, 0.1667, 0.5303], ["Si", 0.1667, 0.5, 0.4889], ["Si", 0.3333, 0.8333, 0.4889], ["Si", 0.1667, 1.0, 0.4889], ["Si", 0.3333, 0.3333, 0.4889], ["Si", 0.5, 0.6667, 0.4889], ["Si", 0.5, 0.1667, 0.4889], ["Si", 0.6667, 0.5, 0.4889], ["Si", 0.8333, 0.8333, 0.4889], ["Si", 0.6667, 1.0, 0.4889], ["Si", 0.8333, 0.3333, 0.4889], ["Si", 0.0, 0.6667, 0.4889], ["Si", 0.0, 0.1667, 0.4889], ["C", 0.1667, 0.6667, 0.4751], ["C", 0.3333, 0.0, 0.4751], ["C", 0.1667, 0.1667, 0.4751], ["C", 0.3333, 0.5, 0.4751], ["C", 0.5, 0.8333, 0.4751], ["C", 0.5, 0.3333, 0.4751], ["C", 0.6667, 0.6667, 0.4751], ["C", 0.8333, 0.0, 0.4751], ["C", 0.6667, 0.1667, 0.4751], ["C", 0.8333, 0.5, 0.4751], ["C", 0.0, 0.8333, 0.4751], ["C", 0.0, 0.3333, 0.4751], ["Si", 0.1667, 0.6667, 0.4339], ["Si", 0.3333, 0.0, 0.4339], ["Si", 0.1667, 0.1667, 0.4339], ["Si", 0.3333, 0.5, 0.4339], ["Si", 0.5, 0.8333, 0.4339], ["Si", 0.5, 0.3333, 0.4339], ["Si", 0.6667, 0.6667, 0.4339], ["Si", 0.8333, 0.0, 0.4339], ["Si", 0.6667, 0.1667, 0.4339], ["Si", 0.8333, 0.5, 0.4339], ["Si", 0.0, 0.8333, 0.4339], ["Si", 0.0, 0.3333, 0.4339], ["C", 1.0, 0.5, 0.4203], ["C", 0.1667, 0.8333, 0.4203], ["C", 0.0, 0.0, 0.4203], ["C", 0.1667, 0.3333, 0.4203], ["C", 0.3333, 0.6667, 0.4203], ["C", 0.3333, 0.1667, 0.4203], ["C", 0.5, 0.5, 0.4203], ["C", 0.6667, 0.8333, 0.4203], ["C", 0.5, 1.0, 0.4203], ["C", 0.6667, 0.3333, 0.4203], ["C", 0.8333, 0.6667, 0.4203], ["C", 0.8333, 0.1667, 0.4203], ["Si", 1.0, 0.5, 0.3789], ["Si", 0.1667, 0.8333, 0.3789], ["Si", 0.0, 0.0, 0.3789], ["Si", 0.1667, 0.3333, 0.3789], ["Si", 0.3333, 0.6667, 0.3789], ["Si", 0.3333, 0.1667, 0.3789], ["Si", 0.5, 0.5, 0.3789], ["Si", 0.6667, 0.8333, 0.3789], ["Si", 0.5, 1.0, 0.3789], ["Si", 0.6667, 0.3333, 0.3789], ["Si", 0.8333, 0.6667, 0.3789], ["Si", 0.8333, 0.1667, 0.3789], ["C", 0.1667, 0.6667, 0.3651], ["C", 0.3333, 0.0, 0.3651], ["C", 0.1667, 0.1667, 0.3651], ["C", 0.3333, 0.5, 0.3651], ["C", 0.5, 0.8333, 0.3651], ["C", 0.5, 0.3333, 0.3651], ["C", 0.6667, 0.6667, 0.3651], ["C", 0.8333, 0.0, 0.3651], ["C", 0.6667, 0.1667, 0.3651], ["C", 0.8333, 0.5, 0.3651], ["C", 0.0, 0.8333, 0.3651], ["C", 0.0, 0.3333, 0.3651], ["H", 0.1667, 0.6667, 0.3417], ["H", 0.3333, 0.0, 0.3417], ["H", 0.1667, 0.1667, 0.3417], ["H", 0.3333, 0.5, 0.3417], ["H", 0.5, 0.8333, 0.3417], ["H", 0.5, 0.3333, 0.3417], ["H", 0.6667, 0.6667, 0.3417], ["H", 0.8333, 0.0, 0.3417], ["H", 0.6667, 0.1667, 0.3417], ["H", 0.8333, 0.5, 0.3417], ["H", 0.0, 0.8333, 0.3417], ["H", 0.0, 0.3333, 0.3417], ["Si", 0.9956, 0.4992, 0.0004], ["Si", 0.1623, 0.8361, 0.9988], ["Si", 0.9959, 0.9984, 0.9979], ["Si", 0.1719, 0.3425, 0.9985], ["Si", 0.3294, 0.6691, 0.9996], ["Si", 0.328, 0.1667, 0.002], ["Si", 0.5003, 0.5039, 0.002], ["Si", 0.6656, 0.8371, 0.0013], ["Si", 0.4974, 0.0102, 0.9976], ["Si", 0.6642, 0.3371, 0.9999], ["Si", 0.8302, 0.6672, 0.0007], ["Si", 0.8357, 0.1671, 0.9991], ["C", 0.1632, 0.669, 0.0131], ["C", 0.331, 0.0012, 0.0138], ["C", 0.1626, 0.1691, 0.0123], ["C", 0.3341, 0.5048, 0.014], ["C", 0.4968, 0.8397, 0.0117], ["C", 0.4966, 0.3333, 0.0147], ["C", 0.6657, 0.6703, 0.0149], ["C", 0.8338, 0.0027, 0.0142], ["C", 0.6682, 0.1702, 0.0119], ["C", 0.8298, 0.5006, 0.0142], ["C", 0.9968, 0.8343, 0.0134], ["C", 0.0012, 0.3335, 0.0131], ["Si", 0.166, 0.6673, 0.0546], ["Si", 0.3332, 0.9997, 0.055], ["Si", 0.1654, 0.1671, 0.0546], ["Si", 0.3331, 0.5006, 0.0552], ["Si", 0.4991, 0.835, 0.0544], ["Si", 0.4995, 0.3332, 0.0556], ["Si", 0.6669, 0.6676, 0.0556], ["Si", 0.8342, 0.0008, 0.0551], ["Si", 0.6671, 0.1672, 0.0544], ["Si", 0.8326, 0.4999, 0.0552], ["Si", 0.9993, 0.8335, 0.0547], ["Si", 0.0003, 0.3328, 0.0547], ["C", 0.1667, 0.5, 0.0687], ["C", 0.3333, 0.8333, 0.0687], ["C", 0.1667, 1.0, 0.0687], ["C", 0.3333, 0.3333, 0.0687], ["C", 0.5, 0.6667, 0.0687], ["C", 0.5, 0.1667, 0.0687], ["C", 0.6667, 0.5, 0.0687], ["C", 0.8333, 0.8333, 0.0687], ["C", 0.6667, 1.0, 0.0687], ["C", 0.8333, 0.3333, 0.0687], ["C", 0.0, 0.6667, 0.0687], ["C", 0.0, 0.1667, 0.0687], ["Si", 0.1667, 0.5, 0.1101], ["Si", 0.3333, 0.8333, 0.1101], ["Si", 0.1667, 1.0, 0.1101], ["Si", 0.3333, 0.3333, 0.1101], ["Si", 0.5, 0.6667, 0.1101], ["Si", 0.5, 0.1667, 0.1101], ["Si", 0.6667, 0.5, 0.1101], ["Si", 0.8333, 0.8333, 0.1101], ["Si", 0.6667, 1.0, 0.1101], ["Si", 0.8333, 0.3333, 0.1101], ["Si", 0.0, 0.6667, 0.1101], ["Si", 0.0, 0.1667, 0.1101], ["C", 0.1667, 0.6667, 0.1239], ["C", 0.3333, 0.0, 0.1239], ["C", 0.1667, 0.1667, 0.1239], ["C", 0.3333, 0.5, 0.1239], ["C", 0.5, 0.8333, 0.1239], ["C", 0.5, 0.3333, 0.1239], ["C", 0.6667, 0.6667, 0.1239], ["C", 0.8333, 0.0, 0.1239], ["C", 0.6667, 0.1667, 0.1239], ["C", 0.8333, 0.5, 0.1239], ["C", 0.0, 0.8333, 0.1239], ["C", 0.0, 0.3333, 0.1239], ["Si", 0.1667, 0.6667, 0.1651], ["Si", 0.3333, 0.0, 0.1651], ["Si", 0.1667, 0.1667, 0.1651], ["Si", 0.3333, 0.5, 0.1651], ["Si", 0.5, 0.8333, 0.1651], ["Si", 0.5, 0.3333, 0.1651], ["Si", 0.6667, 0.6667, 0.1651], ["Si", 0.8333, 0.0, 0.1651], ["Si", 0.6667, 0.1667, 0.1651], ["Si", 0.8333, 0.5, 0.1651], ["Si", 0.0, 0.8333, 0.1651], ["Si", 0.0, 0.3333, 0.1651], ["C", 1.0, 0.5, 0.1787], ["C", 0.1667, 0.8333, 0.1787], ["C", 0.0, 0.0, 0.1787], ["C", 0.1667, 0.3333, 0.1787], ["C", 0.3333, 0.6667, 0.1787], ["C", 0.3333, 0.1667, 0.1787], ["C", 0.5, 0.5, 0.1787], ["C", 0.6667, 0.8333, 0.1787], ["C", 0.5, 1.0, 0.1787], ["C", 0.6667, 0.3333, 0.1787], ["C", 0.8333, 0.6667, 0.1787], ["C", 0.8333, 0.1667, 0.1787], ["Si", 1.0, 0.5, 0.2201], ["Si", 0.1667, 0.8333, 0.2201], ["Si", 0.0, 0.0, 0.2201], ["Si", 0.1667, 0.3333, 0.2201], ["Si", 0.3333, 0.6667, 0.2201], ["Si", 0.3333, 0.1667, 0.2201], ["Si", 0.5, 0.5, 0.2201], ["Si", 0.6667, 0.8333, 0.2201], ["Si", 0.5, 1.0, 0.2201], ["Si", 0.6667, 0.3333, 0.2201], ["Si", 0.8333, 0.6667, 0.2201], ["Si", 0.8333, 0.1667, 0.2201], ["C", 0.1667, 0.6667, 0.2339], ["C", 0.3333, 0.0, 0.2339], ["C", 0.1667, 0.1667, 0.2339], ["C", 0.3333, 0.5, 0.2339], ["C", 0.5, 0.8333, 0.2339], ["C", 0.5, 0.3333, 0.2339], ["C", 0.6667, 0.6667, 0.2339], ["C", 0.8333, 0.0, 0.2339], ["C", 0.6667, 0.1667, 0.2339], ["C", 0.8333, 0.5, 0.2339], ["C", 0.0, 0.8333, 0.2339], ["C", 0.0, 0.3333, 0.2339], ["H", 0.1667, 0.6667, 0.2573], ["H", 0.3333, 0.0, 0.2573], ["H", 0.1667, 0.1667, 0.2573], ["H", 0.3333, 0.5, 0.2573], ["H", 0.5, 0.8333, 0.2573], ["H", 0.5, 0.3333, 0.2573], ["H", 0.6667, 0.6667, 0.2573], ["H", 0.8333, 0.0, 0.2573], ["H", 0.6667, 0.1667, 0.2573], ["H", 0.8333, 0.5, 0.2573], ["H", 0.0, 0.8333, 0.2573], ["H", 0.0, 0.3333, 0.2573], ["O", 0.5963, 0.0346, 0.8996], ["Si", 0.0214, 0.0369, 0.6793], ["Si", 0.9393, 0.4196, 0.8217], ["Si", 0.6573, 0.5102, 0.9511], ["Si", 0.0181, 0.6598, 0.648], ["O", 0.4839, 0.9959, 0.6325], ["N", 0.38, 0.7638, 0.8658], ["O", 0.3431, 0.5656, 0.8291], ["O", 0.5313, 0.0576, 0.8404], ["N", 0.1003, 0.1693, 0.8259], ["O", 0.1814, 0.3437, 0.6345], ["Hf", 0.1869, 0.3794, 0.8114], ["O", 0.2829, 0.3712, 0.776], ["O", 0.0561, 0.4514, 0.793], ["Si", 0.3302, 0.5814, 0.7139], ["Hf", 0.4116, 0.9627, 0.8794], ["Hf", 0.6944, 0.0654, 0.815], ["N", 0.0502, 0.0852, 0.7548], ["O", 0.8404, 0.1479, 0.9618], ["Si", 0.7033, 0.8301, 0.8433], ["O", 0.5854, 0.4917, 0.684], ["O", 0.7752, 0.9425, 0.9161], ["O", 0.561, 0.0261, 0.7833], ["O", 0.0945, 0.8705, 0.7953], ["N", 0.3672, 0.7513, 0.7074], ["Hf", 0.5101, 0.6425, 0.6553], ["O", 0.1669, 0.8091, 0.6343], ["O", 0.32, 0.6573, 0.964], ["O", 0.0264, 0.3677, 0.8443], ["O", 0.4913, 0.0417, 0.7323], ["N", 0.9847, 0.0131, 0.6426], ["Si", 0.7652, 0.5091, 0.8933], ["O", 0.6391, 0.9043, 0.7373], ["Hf", 0.0046, 0.0021, 0.7983], ["O", 0.2983, 0.7766, 0.8055], ["N", 0.6559, 0.8221, 0.6347], ["O", 0.3107, 0.4998, 0.6807], ["O", 0.8457, 0.4397, 0.9102], ["O", 0.0273, 0.3624, 0.678], ["O", 0.7965, 0.4519, 0.6972], ["Hf", 0.9475, 0.3596, 0.9296], ["O", 0.4959, 0.0522, 0.9616], ["Si", 0.6066, 0.6057, 0.7109], ["Hf", 0.7664, 0.6049, 0.8377], ["Hf", 0.0723, 0.6751, 0.7854], ["N", 0.9584, 0.5825, 0.7432], ["N", 0.6248, 0.6756, 0.8614], ["O", 0.5722, 0.83, 0.8207], ["Si", 0.7505, 0.0455, 0.8928], ["O", 0.348, 0.3712, 0.8739], ["N", 0.9354, 0.576, 0.8191], ["O", 0.4331, 0.2103, 0.9164], ["Si", 0.2762, 0.5238, 0.9413], ["O", 0.5411, 0.2311, 0.691], ["O", 0.5744, 0.9722, 0.6839], ["O", 0.731, 0.6215, 0.7326], ["Hf", 0.028, 0.1799, 0.8688], ["O", 0.3646, 0.1907, 0.7363], ["O", 0.9783, 0.477, 0.966], ["O", 0.0124, 0.5204, 0.6327], ["O", 0.8708, 0.6564, 0.8767], ["Hf", 0.1329, 0.8163, 0.7134], ["Si", 0.5142, 0.2032, 0.7257], ["Hf", 0.5416, 0.2601, 0.8318], ["Si", 0.8254, 0.9834, 0.9497], ["O", 0.1799, 0.4631, 0.7294], ["N", 0.7862, 0.0045, 0.8572], ["O", 0.8801, 0.6728, 0.6363], ["O", 0.2898, 0.9495, 0.6879], ["O", 0.1668, 0.2123, 0.6864], ["N", 0.6682, 0.3562, 0.6391], ["O", 0.2484, 0.9211, 0.9062], ["Si", 0.7816, 0.5006, 0.7329], ["O", 0.3283, 0.1614, 0.9649], ["O", 0.4525, 0.548, 0.7282], ["O", 0.6477, 0.3426, 0.7432], ["N", 0.9827, 0.9924, 0.9599], ["O", 0.3495, 0.6823, 0.6351], ["O", 0.0664, 0.6591, 0.6815], ["Si", 0.5205, 0.9139, 0.7181], ["O", 0.8217, 0.1664, 0.6343], ["O", 0.3813, 0.1481, 0.8634], ["N", 0.8834, 0.0425, 0.6965], ["O", 0.8053, 0.642, 0.9651], ["Hf", 0.1626, 0.9992, 0.9337], ["N", 0.148, 0.1253, 0.8979], ["Si", 0.486, 0.1927, 0.949], ["O", 0.6306, 0.7399, 0.6913], ["Hf", 0.7586, 0.0028, 0.6611], ["O", 0.8259, 0.8201, 0.8218], ["O", 0.8693, 0.251, 0.7358], ["O", 0.6551, 0.5224, 0.9164], ["Hf", 0.3617, 0.978, 0.7834], ["O", 0.6818, 0.855, 0.966], ["Hf", 0.8493, 0.0591, 0.7413], ["Si", 0.3924, 0.7399, 0.83], ["O", 0.3915, 0.1548, 0.8006], ["O", 0.4923, 0.4878, 0.6311], ["O", 0.4153, 0.5735, 0.9207], ["Hf", 0.3665, 0.8612, 0.6632], ["O", 0.6123, 0.4508, 0.8134], ["N", 0.6378, 0.3424, 0.9616], ["O", 0.1958, 0.3723, 0.9625], ["O", 0.6686, 0.4072, 0.8656], ["Hf", 0.9811, 0.4264, 0.7149], ["Si", 0.1632, 0.3475, 0.669], ["Hf", 0.4263, 0.5894, 0.878], ["O", 0.7716, 0.2831, 0.8182], ["Hf", 0.2253, 0.259, 0.7411], ["O", 0.1491, 0.486, 0.9175], ["Si", 0.3248, 0.2196, 0.8881], ["Si", 0.6484, 0.3795, 0.6734], ["N", 0.899, 0.207, 0.8978], ["O", 0.0374, 0.915, 0.6975], ["O", 0.8302, 0.0355, 0.7881], ["O", 0.5172, 0.5086, 0.9663], ["O", 0.2239, 0.8372, 0.7523], ["O", 0.1591, 0.8567, 0.964]]}, "structure_after_r2scan": {"lattice_angstrom": [[9.228, 5.328, 0.0], [-9.228, 5.328, 0.0], [0.0, 0.0, 45.75]], "sites_fractional": [["Si", 0.0015, 0.4997, 0.5978], ["Si", 0.1666, 0.8309, 0.5988], ["Si", 0.9966, 0.0012, 0.6035], ["Si", 0.1706, 0.3359, 0.5992], ["Si", 0.3364, 0.671, 0.5992], ["Si", 0.3346, 0.1686, 0.5922], ["Si", 0.5017, 0.5015, 0.5985], ["Si", 0.6675, 0.8341, 0.5988], ["Si", 0.5037, 0.0033, 0.5985], ["Si", 0.6672, 0.3341, 0.6048], ["Si", 0.8406, 0.6658, 0.601], ["Si", 0.8331, 0.1705, 0.5984], ["C", 0.1694, 0.668, 0.5847], ["C", 0.3325, 0.9994, 0.5856], ["C", 0.1653, 0.1658, 0.5864], ["C", 0.3349, 0.5029, 0.5855], ["C", 0.5009, 0.8352, 0.5847], ["C", 0.5026, 0.3345, 0.5861], ["C", 0.6724, 0.6669, 0.5862], ["C", 0.8352, 0.0022, 0.5858], ["C", 0.6666, 0.1708, 0.5858], ["C", 0.8325, 0.4978, 0.5862], ["C", 0.0022, 0.8367, 0.5871], ["C", 0.0039, 0.3347, 0.5855], ["Si", 0.1671, 0.6667, 0.5438], ["Si", 0.3328, 0.9991, 0.5433], ["Si", 0.1653, 0.1658, 0.5438], ["Si", 0.3333, 0.5011, 0.5441], ["Si", 0.5005, 0.8337, 0.544], ["Si", 0.5015, 0.334, 0.5438], ["Si", 0.6685, 0.6669, 0.5446], ["Si", 0.8336, 0.9998, 0.5446], ["Si", 0.667, 0.1679, 0.5446], ["Si", 0.8322, 0.4988, 0.5448], ["Si", 0.9995, 0.8338, 0.5449], ["Si", 0.0007, 0.3338, 0.5441], ["C", 0.1667, 0.5, 0.5303], ["C", 0.3333, 0.8333, 0.5303], ["C", 0.1667, 1.0, 0.5303], ["C", 0.3333, 0.3333, 0.5303], ["C", 0.5, 0.6667, 0.5303], ["C", 0.5, 0.1667, 0.5303], ["C", 0.6667, 0.5, 0.5303], ["C", 0.8333, 0.8333, 0.5303], ["C", 0.6667, 1.0, 0.5303], ["C", 0.8333, 0.3333, 0.5303], ["C", 0.0, 0.6667, 0.5303], ["C", 0.0, 0.1667, 0.5303], ["Si", 0.1667, 0.5, 0.4889], ["Si", 0.3333, 0.8333, 0.4889], ["Si", 0.1667, 1.0, 0.4889], ["Si", 0.3333, 0.3333, 0.4889], ["Si", 0.5, 0.6667, 0.4889], ["Si", 0.5, 0.1667, 0.4889], ["Si", 0.6667, 0.5, 0.4889], ["Si", 0.8333, 0.8333, 0.4889], ["Si", 0.6667, 1.0, 0.4889], ["Si", 0.8333, 0.3333, 0.4889], ["Si", 0.0, 0.6667, 0.4889], ["Si", 0.0, 0.1667, 0.4889], ["C", 0.1667, 0.6667, 0.4751], ["C", 0.3333, 0.0, 0.4751], ["C", 0.1667, 0.1667, 0.4751], ["C", 0.3333, 0.5, 0.4751], ["C", 0.5, 0.8333, 0.4751], ["C", 0.5, 0.3333, 0.4751], ["C", 0.6667, 0.6667, 0.4751], ["C", 0.8333, 0.0, 0.4751], ["C", 0.6667, 0.1667, 0.4751], ["C", 0.8333, 0.5, 0.4751], ["C", 0.0, 0.8333, 0.4751], ["C", 0.0, 0.3333, 0.4751], ["Si", 0.1667, 0.6667, 0.4339], ["Si", 0.3333, 0.0, 0.4339], ["Si", 0.1667, 0.1667, 0.4339], ["Si", 0.3333, 0.5, 0.4339], ["Si", 0.5, 0.8333, 0.4339], ["Si", 0.5, 0.3333, 0.4339], ["Si", 0.6667, 0.6667, 0.4339], ["Si", 0.8333, 0.0, 0.4339], ["Si", 0.6667, 0.1667, 0.4339], ["Si", 0.8333, 0.5, 0.4339], ["Si", 0.0, 0.8333, 0.4339], ["Si", 0.0, 0.3333, 0.4339], ["C", 1.0, 0.5, 0.4203], ["C", 0.1667, 0.8333, 0.4203], ["C", 0.0, 0.0, 0.4203], ["C", 0.1667, 0.3333, 0.4203], ["C", 0.3333, 0.6667, 0.4203], ["C", 0.3333, 0.1667, 0.4203], ["C", 0.5, 0.5, 0.4203], ["C", 0.6667, 0.8333, 0.4203], ["C", 0.5, 1.0, 0.4203], ["C", 0.6667, 0.3333, 0.4203], ["C", 0.8333, 0.6667, 0.4203], ["C", 0.8333, 0.1667, 0.4203], ["Si", 1.0, 0.5, 0.3789], ["Si", 0.1667, 0.8333, 0.3789], ["Si", 0.0, 0.0, 0.3789], ["Si", 0.1667, 0.3333, 0.3789], ["Si", 0.3333, 0.6667, 0.3789], ["Si", 0.3333, 0.1667, 0.3789], ["Si", 0.5, 0.5, 0.3789], ["Si", 0.6667, 0.8333, 0.3789], ["Si", 0.5, 1.0, 0.3789], ["Si", 0.6667, 0.3333, 0.3789], ["Si", 0.8333, 0.6667, 0.3789], ["Si", 0.8333, 0.1667, 0.3789], ["C", 0.1667, 0.6667, 0.3651], ["C", 0.3333, 0.0, 0.3651], ["C", 0.1667, 0.1667, 0.3651], ["C", 0.3333, 0.5, 0.3651], ["C", 0.5, 0.8333, 0.3651], ["C", 0.5, 0.3333, 0.3651], ["C", 0.6667, 0.6667, 0.3651], ["C", 0.8333, 0.0, 0.3651], ["C", 0.6667, 0.1667, 0.3651], ["C", 0.8333, 0.5, 0.3651], ["C", 0.0, 0.8333, 0.3651], ["C", 0.0, 0.3333, 0.3651], ["H", 0.1667, 0.6667, 0.3417], ["H", 0.3333, 0.0, 0.3417], ["H", 0.1667, 0.1667, 0.3417], ["H", 0.3333, 0.5, 0.3417], ["H", 0.5, 0.8333, 0.3417], ["H", 0.5, 0.3333, 0.3417], ["H", 0.6667, 0.6667, 0.3417], ["H", 0.8333, 0.0, 0.3417], ["H", 0.6667, 0.1667, 0.3417], ["H", 0.8333, 0.5, 0.3417], ["H", 0.0, 0.8333, 0.3417], ["H", 0.0, 0.3333, 0.3417], ["Si", 0.9929, 0.4923, 0.9994], ["Si", 0.1619, 0.8293, 0.9995], ["Si", 0.9982, 0.9946, 0.9986], ["Si", 0.1717, 0.3381, 0.9983], ["Si", 0.3293, 0.6637, 0.9987], ["Si", 0.3283, 0.1624, 0.0014], ["Si", 0.5004, 0.5008, 0.0015], ["Si", 0.6664, 0.8336, 0.0009], ["Si", 0.498, 0.006, 0.9977], ["Si", 0.6635, 0.3332, 0.0001], ["Si", 0.8296, 0.6631, 0.0006], ["Si", 0.8362, 0.1623, 0.9989], ["C", 0.1627, 0.6624, 0.0126], ["C", 0.331, 0.9974, 0.0138], ["C", 0.1642, 0.1663, 0.0122], ["C", 0.3343, 0.5013, 0.0138], ["C", 0.4966, 0.8352, 0.0112], ["C", 0.4957, 0.3302, 0.0145], ["C", 0.6656, 0.6673, 0.0147], ["C", 0.834, 0.999, 0.0142], ["C", 0.669, 0.1668, 0.0119], ["C", 0.8301, 0.4975, 0.0141], ["C", 0.9968, 0.8298, 0.0137], ["C", 0.0011, 0.3294, 0.0129], ["Si", 0.1657, 0.6657, 0.0543], ["Si", 0.3331, 0.9992, 0.0549], ["Si", 0.1658, 0.1668, 0.0544], ["Si", 0.3332, 0.5001, 0.0549], ["Si", 0.4988, 0.834, 0.054], ["Si", 0.499, 0.3326, 0.0553], ["Si", 0.6668, 0.6671, 0.0554], ["Si", 0.8341, 0.0002, 0.055], ["Si", 0.6675, 0.1667, 0.0543], ["Si", 0.8328, 0.4994, 0.055], ["Si", 0.999, 0.8325, 0.0548], ["Si", 0.0003, 0.3321, 0.0545], ["C", 0.1667, 0.5, 0.0687], ["C", 0.3333, 0.8333, 0.0687], ["C", 0.1667, 1.0, 0.0687], ["C", 0.3333, 0.3333, 0.0687], ["C", 0.5, 0.6667, 0.0687], ["C", 0.5, 0.1667, 0.0687], ["C", 0.6667, 0.5, 0.0687], ["C", 0.8333, 0.8333, 0.0687], ["C", 0.6667, 1.0, 0.0687], ["C", 0.8333, 0.3333, 0.0687], ["C", 0.0, 0.6667, 0.0687], ["C", 0.0, 0.1667, 0.0687], ["Si", 0.1667, 0.5, 0.1101], ["Si", 0.3333, 0.8333, 0.1101], ["Si", 0.1667, 1.0, 0.1101], ["Si", 0.3333, 0.3333, 0.1101], ["Si", 0.5, 0.6667, 0.1101], ["Si", 0.5, 0.1667, 0.1101], ["Si", 0.6667, 0.5, 0.1101], ["Si", 0.8333, 0.8333, 0.1101], ["Si", 0.6667, 1.0, 0.1101], ["Si", 0.8333, 0.3333, 0.1101], ["Si", 0.0, 0.6667, 0.1101], ["Si", 0.0, 0.1667, 0.1101], ["C", 0.1667, 0.6667, 0.1239], ["C", 0.3333, 0.0, 0.1239], ["C", 0.1667, 0.1667, 0.1239], ["C", 0.3333, 0.5, 0.1239], ["C", 0.5, 0.8333, 0.1239], ["C", 0.5, 0.3333, 0.1239], ["C", 0.6667, 0.6667, 0.1239], ["C", 0.8333, 0.0, 0.1239], ["C", 0.6667, 0.1667, 0.1239], ["C", 0.8333, 0.5, 0.1239], ["C", 0.0, 0.8333, 0.1239], ["C", 0.0, 0.3333, 0.1239], ["Si", 0.1667, 0.6667, 0.1651], ["Si", 0.3333, 0.0, 0.1651], ["Si", 0.1667, 0.1667, 0.1651], ["Si", 0.3333, 0.5, 0.1651], ["Si", 0.5, 0.8333, 0.1651], ["Si", 0.5, 0.3333, 0.1651], ["Si", 0.6667, 0.6667, 0.1651], ["Si", 0.8333, 0.0, 0.1651], ["Si", 0.6667, 0.1667, 0.1651], ["Si", 0.8333, 0.5, 0.1651], ["Si", 0.0, 0.8333, 0.1651], ["Si", 0.0, 0.3333, 0.1651], ["C", 1.0, 0.5, 0.1787], ["C", 0.1667, 0.8333, 0.1787], ["C", 0.0, 0.0, 0.1787], ["C", 0.1667, 0.3333, 0.1787], ["C", 0.3333, 0.6667, 0.1787], ["C", 0.3333, 0.1667, 0.1787], ["C", 0.5, 0.5, 0.1787], ["C", 0.6667, 0.8333, 0.1787], ["C", 0.5, 1.0, 0.1787], ["C", 0.6667, 0.3333, 0.1787], ["C", 0.8333, 0.6667, 0.1787], ["C", 0.8333, 0.1667, 0.1787], ["Si", 1.0, 0.5, 0.2201], ["Si", 0.1667, 0.8333, 0.2201], ["Si", 0.0, 0.0, 0.2201], ["Si", 0.1667, 0.3333, 0.2201], ["Si", 0.3333, 0.6667, 0.2201], ["Si", 0.3333, 0.1667, 0.2201], ["Si", 0.5, 0.5, 0.2201], ["Si", 0.6667, 0.8333, 0.2201], ["Si", 0.5, 1.0, 0.2201], ["Si", 0.6667, 0.3333, 0.2201], ["Si", 0.8333, 0.6667, 0.2201], ["Si", 0.8333, 0.1667, 0.2201], ["C", 0.1667, 0.6667, 0.2339], ["C", 0.3333, 0.0, 0.2339], ["C", 0.1667, 0.1667, 0.2339], ["C", 0.3333, 0.5, 0.2339], ["C", 0.5, 0.8333, 0.2339], ["C", 0.5, 0.3333, 0.2339], ["C", 0.6667, 0.6667, 0.2339], ["C", 0.8333, 0.0, 0.2339], ["C", 0.6667, 0.1667, 0.2339], ["C", 0.8333, 0.5, 0.2339], ["C", 0.0, 0.8333, 0.2339], ["C", 0.0, 0.3333, 0.2339], ["H", 0.1667, 0.6667, 0.2573], ["H", 0.3333, 0.0, 0.2573], ["H", 0.1667, 0.1667, 0.2573], ["H", 0.3333, 0.5, 0.2573], ["H", 0.5, 0.8333, 0.2573], ["H", 0.5, 0.3333, 0.2573], ["H", 0.6667, 0.6667, 0.2573], ["H", 0.8333, 0.0, 0.2573], ["H", 0.6667, 0.1667, 0.2573], ["H", 0.8333, 0.5, 0.2573], ["H", 0.0, 0.8333, 0.2573], ["H", 0.0, 0.3333, 0.2573], ["O", 0.6093, 0.9983, 0.9005], ["Si", 0.0203, 0.0164, 0.6764], ["Si", 0.9809, 0.4119, 0.8238], ["Si", 0.6567, 0.5039, 0.9506], ["Si", 0.0167, 0.655, 0.6493], ["O", 0.4837, 0.0004, 0.6335], ["N", 0.3906, 0.7386, 0.8623], ["O", 0.3674, 0.547, 0.8236], ["O", 0.5667, 0.0504, 0.8455], ["N", 0.1014, 0.1477, 0.8238], ["O", 0.1844, 0.3308, 0.6346], ["Hf", 0.2092, 0.3541, 0.8071], ["O", 0.2477, 0.3123, 0.7665], ["O", 0.0856, 0.4406, 0.7931], ["Si", 0.3332, 0.566, 0.7129], ["Hf", 0.4275, 0.9376, 0.8799], ["Hf", 0.7133, 0.0521, 0.8157], ["N", 0.0502, 0.0105, 0.751], ["O", 0.8446, 0.1391, 0.9612], ["Si", 0.7134, 0.8041, 0.8417], ["O", 0.5491, 0.4174, 0.6917], ["O", 0.7982, 0.9273, 0.9156], ["O", 0.5622, 0.0702, 0.7918], ["O", 0.1154, 0.849, 0.7955], ["N", 0.4117, 0.7341, 0.6989], ["Hf", 0.5147, 0.657, 0.6586], ["O", 0.1659, 0.8071, 0.6359], ["O", 0.3215, 0.6471, 0.963], ["O", 0.0868, 0.3786, 0.8455], ["O", 0.5173, 0.002, 0.7349], ["N", 0.9846, 0.0141, 0.6404], ["Si", 0.7467, 0.4653, 0.8927], ["O", 0.6567, 0.8675, 0.7357], ["Hf", 0.0104, 0.969, 0.7991], ["O", 0.3207, 0.7635, 0.8021], ["N", 0.6569, 0.8281, 0.6357], ["O", 0.3105, 0.4728, 0.6817], ["O", 0.8021, 0.3743, 0.9107], ["O", 0.0297, 0.3342, 0.6795], ["O", 0.7893, 0.4211, 0.6989], ["Hf", 0.9396, 0.3344, 0.9292], ["O", 0.4999, 0.0482, 0.9619], ["Si", 0.5928, 0.5576, 0.7127], ["Hf", 0.7718, 0.5663, 0.8367], ["Hf", 0.0899, 0.6471, 0.7847], ["N", 0.9528, 0.5588, 0.7443], ["N", 0.6299, 0.6465, 0.859], ["O", 0.5891, 0.8141, 0.8177], ["Si", 0.7683, 0.023, 0.8911], ["O", 0.3323, 0.3361, 0.8712], ["N", 0.9587, 0.5577, 0.8199], ["O", 0.4473, 0.2117, 0.9155], ["Si", 0.2707, 0.5125, 0.9401], ["O", 0.5446, 0.1838, 0.6933], ["O", 0.5976, 0.9708, 0.6834], ["O", 0.7081, 0.5718, 0.7369], ["Hf", 0.0623, 0.1847, 0.8686], ["O", 0.376, 0.1259, 0.7431], ["O", 0.9673, 0.4585, 0.9651], ["O", 0.0133, 0.5177, 0.6334], ["O", 0.8704, 0.6048, 0.8761], ["Hf", 0.1032, 0.7871, 0.7162], ["Si", 0.5299, 0.1582, 0.7282], ["Hf", 0.5342, 0.2144, 0.8289], ["Si", 0.8338, 0.9732, 0.9493], ["O", 0.1839, 0.505, 0.7296], ["N", 0.7943, 0.9776, 0.8557], ["O", 0.8801, 0.6689, 0.6369], ["O", 0.2857, 0.9117, 0.6945], ["O", 0.1741, 0.1881, 0.6861], ["N", 0.6564, 0.3398, 0.6409], ["O", 0.2778, 0.9176, 0.9093], ["Si", 0.7753, 0.466, 0.7352], ["O", 0.328, 0.1503, 0.9639], ["O", 0.4476, 0.5327, 0.7298], ["O", 0.657, 0.3002, 0.7453], ["N", 0.9901, 0.9861, 0.9609], ["O", 0.346, 0.6831, 0.6359], ["O", 0.0537, 0.6394, 0.683], ["Si", 0.5475, 0.8885, 0.7155], ["O", 0.8308, 0.1812, 0.6335], ["O", 0.3849, 0.1147, 0.8637], ["N", 0.8889, 0.0242, 0.695], ["O", 0.8036, 0.6364, 0.965], ["Hf", 0.1646, 0.9789, 0.9342], ["N", 0.1558, 0.1017, 0.8981], ["Si", 0.4892, 0.1866, 0.9485], ["O", 0.653, 0.6898, 0.6903], ["Hf", 0.7777, 0.0159, 0.6589], ["O", 0.8371, 0.7902, 0.8209], ["O", 0.9012, 0.2283, 0.737], ["O", 0.6575, 0.511, 0.9157], ["Hf", 0.3504, 0.9661, 0.7816], ["O", 0.6862, 0.8514, 0.9656], ["Hf", 0.8623, 0.0271, 0.7408], ["Si", 0.4093, 0.7194, 0.8262], ["O", 0.3528, 0.12, 0.8044], ["O", 0.4968, 0.5028, 0.6337], ["O", 0.4017, 0.5485, 0.9177], ["Hf", 0.3727, 0.8604, 0.6643], ["O", 0.6341, 0.4087, 0.8103], ["N", 0.6344, 0.3376, 0.9623], ["O", 0.1939, 0.3642, 0.9622], ["O", 0.6469, 0.3742, 0.8644], ["Hf", 0.9816, 0.4058, 0.7153], ["Si", 0.168, 0.3267, 0.6692], ["Hf", 0.4282, 0.5638, 0.8748], ["O", 0.8277, 0.2623, 0.8218], ["Hf", 0.2235, 0.1808, 0.7363], ["O", 0.1378, 0.4776, 0.918], ["Si", 0.3314, 0.1926, 0.8873], ["Si", 0.6366, 0.3412, 0.6762], ["N", 0.9147, 0.1893, 0.8959], ["O", 0.039, 0.8897, 0.6902], ["O", 0.8413, 0.0107, 0.7864], ["O", 0.5183, 0.5068, 0.9657], ["O", 0.2238, 0.8058, 0.7505], ["O", 0.1573, 0.8397, 0.9646]]}, "definitions": "The barrier for holes is the channel's valence edge less the insulator's, and that for electrons is the insulator's conduction edge less the channel's. By our own rule, the glass's valence edge passes over one filled level for every 20 anions, which in oxides usually puts it 0.2 to 0.7 eV under the highest, and with nitrogen can put it further. Its conduction edge passes over up to as many empty levels that are spread over fewer than ten atoms.", "run_times": ["r²SCAN and HSE06 on the channel's crystal (8 atoms): 8 s on 16 vCPUs (Intel Xeon).", "melt, quench and vibrations of the glass with PET-MAD, 6 runs (107 atoms): 2,197 to 2,683 s each on 4 vCPUs (AMD EPYC).", "r²SCAN relaxation of the glass in the DFT code, 6 runs (107 atoms): 166 to 1,080 s each on 16 vCPUs (AMD EPYC, Intel Xeon).", "levels of the glass in the DFT code, once with HSE06 and twice with dielectric-dependent PBE0, 6 runs (107 atoms): 377 to 903 s each on 16 vCPUs (AMD EPYC, Intel Xeon).", "melt and quench of the insulator on the channel with PET-MAD, 10 runs (286 atoms): 690 to 2,000 s each on 16 vCPUs (AMD EPYC, Intel Xeon).", "r²SCAN relaxation of the stack in the DFT code, 10 runs (382 atoms): 276 to 646 s each on 16 vCPUs (AMD EPYC, Intel Xeon)."]}